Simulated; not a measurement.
{"formula": "AgAsSe2", "space_group": "R-3m", "property": "an insulator's quasiparticle gap, as photoemission measures it", "method": {"name": "G₀W₀, starting from the crystal as relaxed in r²SCAN", "program": "dft", "settings": {"start": "r²SCAN"}, "as_run": ["G₀W₀ from r²SCAN, by the DFT code, on the structure that r²SCAN relaxed in the DFT code, with the screening's full dependence on frequency and without spin–orbit coupling or phonons."], "by_quantity": ["band gap, least direct gap: G₀W₀ from r²SCAN"], "in_general": "One step of many-body perturbation theory corrects a starting functional's band edges for screened exchange and correlation. Excitons, phonons and spin–orbit coupling, which usually lower absorption edges, are left out. Started from r²SCAN it averaged 0.1 eV above 24 simple solids' measured gaps, and started from HSE06 0.3, scattering by 0.2. Those tests extrapolated the basis, where this calculation takes the DFT code's correction for it, and their errors needn't hold where compact d or f levels form a band edge. The DFT code calculates the quasiparticle levels. Our own scripts extrapolate them in k-points, apply the DFT code's correction for the incomplete basis, interpolate the corrections onto the crystal's denser bands, and for heavy atoms may estimate spin–orbit coupling from its effect in r²SCAN."}, "notes": ["G₀W₀ from r²SCAN, by the DFT code, on the structure that r²SCAN relaxed in the DFT code, with the screening's full dependence on frequency and without spin–orbit coupling or phonons."], "caution": "Some of these results are doubtful; see the notes after them.", "values": {"band_gap_by_G₀W₀_from_r²SCAN_in_eV": 0.37, "least_direct_gap_by_G₀W₀_from_r²SCAN_in_eV": 1.1, "excess_of_the_least_direct_gap_over_the_band_gap_by_G₀W₀_from_r²SCAN_in_eV": 0.73}, "structure": {"cell": {"a": 3.892, "c": 19.619}, "sites": [["Ag", "3a", 0, 0, 0], ["As", "3b", 0, 0, 0.5], ["Se", "6c", 0, 0, 0.2454]], "relaxed_in": "r²SCAN", "starting_structure": "a measured one from the Crystallography Open Database"}, "notes_on_the_results": {"notes": ["Band gap by G₀W₀: 0.37 eV, indirect, from a point near k = (0.21, 0.21, 0) to the zone-boundary point k = (0, 0, 1.5). The least direct gap is 1.10 eV, at a point near k = (0, 0.18, 0.19). In r²SCAN the conduction-band bottom is at a point near k = (0, 0.18, 0.35), where G₀W₀'s band is too near its own bottom to tell which is lower. Here k is in the reciprocal axes of the conventional cell.", "In r²SCAN, G₀W₀'s two edge states lie 0.12 eV apart. With bare exact exchange in place of r²SCAN's exchange and correlation they would lie 4.6 eV apart, so screening takes back 4.2 eV. The quasiparticles' weights Z are 0.76 at the top and 0.77 at the bottom.", "Convergence: 196 k-points, with the screening and the empty bands cut off at 100 eV, give an unconverged 0.15 eV between the final edge states. Extrapolating the mesh, from 64 and 196 points, changes that by −0.01 eV. The DFT code's own correction for the incomplete basis, taken from two further runs on that finer mesh, one without it and one with it and with the program's own choice of bands and screening cutoff, changes those states' separation by +0.22 eV. An edge lies between the mesh's points, where the correction is interpolated. The numerical error is about ±0.25 eV, mostly from the basis. That error's share from the basis isn't measured for this crystal, but is taken as 40% of the correction, and at least 0.25 eV.", "So narrow a gap in r²SCAN screens too strongly, and one step of GW from it is unreliable. The compact d levels of Ag converge very slowly with the basis in GW, so where they form a band edge, the gap rests on the DFT code's correction for that basis, and may be off by a few tenths of an eV. Spin–orbit coupling changes r²SCAN's gap by under 0.02 eV."], "on_the_method": {"caveats": ["So narrow a gap in r²SCAN screens too strongly, and one step of GW from it is unreliable. The compact d levels of Ag converge very slowly with the basis in GW, so where they form a band edge, the gap rests on the DFT code's correction for that basis, and may be off by a few tenths of an eV.", "An edge lies between the mesh's points, where the correction is interpolated. The numerical error is about ±0.25 eV, mostly from the basis. That error's share from the basis isn't measured for this crystal, but is taken as 40% of the correction, and at least 0.25 eV."], "uncertainty_of_the_calculation": {"band gap": "0.25 eV"}}}, "run_times": {"this_calculation": ["G₀W₀@r²SCAN quasiparticle energies with their ground state (4 atoms, 64 k-points, 228 bands, 100 eV screening cutoff): 77 s on 4 vCPUs (Intel Xeon).", "G₀W₀@r²SCAN quasiparticle energies with their ground state (4 atoms, 196 k-points, 228 bands, 100 eV screening cutoff): 5.5 min on 16 vCPUs (AMD EPYC).", "G₀W₀@r²SCAN quasiparticle energies without the basis correction, with their ground state (4 atoms, 196 k-points, 228 bands, 100 eV screening cutoff): 2.9 min on 4 vCPUs (Intel Xeon).", "G₀W₀@r²SCAN quasiparticle energies with the basis correction, with their ground state (4 atoms, 196 k-points, 163 bands, 100 eV screening cutoff): 3.4 min on 4 vCPUs (Intel Xeon).", "r²SCAN single point with band energies, 2 runs (4 atoms, 256 k-points): 3 s (bands at 5 k-points) and 5 s (bands at 36 k-points) on 4 vCPUs.", "r²SCAN+SOC single point with band energies (4 atoms, 196 k-points, with a search for the band edges over many further k-points): 48 s on 16 vCPUs (Intel Xeon).", "Together these used 2.2 vCPU-hours."]}}